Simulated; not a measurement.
{"formula": "K2Te4O9", "space_group": "P2_1/c", "property": "Bader charges", "method": {"name": "r²SCAN, with Bader's analysis of the density", "program": "our DFT code", "known_error": "In our tests on over 100 crystals, our DFT code's and VASP's mean charges of an element differed by 0.01 e in the median, and by about 0.3 e at most, in perchlorates, where our DFT code's match a calculation with all the electrons."}, "notes": ["Sites are numbered by element in the order of the structure's list, and are given only where an element's atoms differ by 0.05 e or more.", "A Bader charge is not an oxidation state: in a salt it's usually smaller, and in an alloy it also counts how the atoms share the space.", "Our own script averages the atoms' charges, and gives any maximum of the density on a bond between two like atoms of a non-metal or metalloid to those atoms.", "The values leave out spin–orbit coupling.", "The remaining notes are on the crystal's structure and ground state.", "The gap in r²SCAN is typically 20 to 30% too narrow, by our tests."], "structure": {"cell": {"a": 7.574, "b": 17.93, "c": 8.018, "beta": 106.95}, "sites": [["K", "4e", 0.1267, 0.0885, 0.1378], ["K", "4e", 0.1574, 0.7454, 0.1272], ["Te", "4e", 0.1754, 0.0913, 0.6768], ["Te", "4e", 0.3593, 0.5787, 0.3499], ["Te", "4e", 0.38, 0.2404, 0.9596], ["Te", "4e", 0.3942, 0.5834, 0.9104], ["O", "4e", 0.1299, 0.1589, 0.8363], ["O", "4e", 0.1635, 0.006, 0.8292], ["O", "4e", 0.2022, 0.2034, 0.5204], ["O", "4e", 0.2088, 0.6448, 0.4156], ["O", "4e", 0.2601, 0.5913, 0.1014], ["O", "4e", 0.3899, 0.0576, 0.4206], ["O", "4e", 0.4075, 0.6915, 0.9177], ["O", "4e", 0.4376, 0.089, 0.7633], ["O", "4e", 0.4476, 0.1744, 0.1517]], "relaxed_in": "r²SCAN", "starting_structure": "a calculated one from the Materials Project"}, "values": {"mean_charges_e": {"K": 0.88, "Te": 2.36, "O": -1.24}, "charges_of_unlike_sites_e": {"Te1": 2.35, "Te2": 2.33, "Te3": 2.36, "Te4": 2.39}, "mean_basin_volumes_Å3": {"K": 20.3, "Te": 18.8, "O": 16.0}}, "ground_state": {"method": "r²SCAN", "program": "our DFT code", "energy_above_hull_meV_per_atom": 0, "magnetic_order": "none"}, "run_times": {"this_property": ["Our DFT code, r²SCAN single point with Bader charges (60 atoms, 48 k-points): 85 s on 16 vCPUs (Intel Xeon)."]}}